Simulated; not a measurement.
{"formula": "Y4AuSeS2", "space_group": "P2/m", "property": "Bader charges", "method": {"name": "r²SCAN, with Bader's analysis of the density", "program": "our DFT code", "known_error": "In our tests on over 100 crystals, our DFT code's and VASP's mean charges of an element differed by 0.01 e in the median, and by about 0.3 e at most, in perchlorates, where our DFT code's match a calculation with all the electrons."}, "notes": ["A Bader charge is not an oxidation state: in a salt it's usually smaller, and in an alloy it also counts how the atoms share the space.", "Our own script averages the atoms' charges, and gives any maximum of the density on a bond between two like atoms of a non-metal or metalloid to those atoms.", "Electrons between the atoms, as in an electride, count as an atom's unless the density has a maximum there.", "The values leave out spin–orbit coupling."], "structure": {"cell": {"a": 7, "b": 3.942, "c": 7.063, "beta": 108.66}, "sites": [["Y", "2m", 0.2429, 0, 0.7376], ["Y", "2n", 0.25, 0.5, 0.2584], ["Au", "1a", 0, 0, 0], ["Se", "1e", 0.5, 0.5, 0], ["S", "1f", 0, 0.5, 0.5], ["S", "1g", 0.5, 0, 0.5]], "relaxed_in": "r²SCAN", "starting_structure": "a calculated one from the Alexandria database"}, "values": {"mean_charges_e": {"Y": 1.76, "Au": -2.11, "Se": -1.59, "S": -1.67}, "mean_basin_volumes_Å3": {"Y": 15.6, "Au": 35.0, "Se": 31.3, "S": 28.0}}, "ground_state": {"method": "r²SCAN", "program": "our DFT code", "energy_above_hull_meV_per_atom": 35, "magnetic_order": "none"}, "run_times": {"this_property": ["Our DFT code, r²SCAN single point with Bader charges (8 atoms, 480 k-points): 14 s on 16 vCPUs (AMD EPYC)."]}}